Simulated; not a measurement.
{"formula": "C10H12Cl2O4", "space_group": "P2_1/c", "property": "orbital make-up of the electronic states", "method": {"name": "r²SCAN+rVV10, with Löwdin's projections of the states", "program": "our DFT code", "known_error": "In our tests on 61 crystals, our DFT code and VASP agreed within 0.05 eV on a centre and 1 point on a share nine times in ten, but another choice of orbitals often changes a share by 10 to 60% of itself, and typically moves a centre by 0.1 eV, or by 0.3 for an early metal's d and 0.7 for a metal's p."}, "notes": ["Our DFT code projects the states on free atoms' orbitals, made orthogonal by Löwdin's method, and our own script averages over energy, so counts and shares are approximate.", "A shell's centre is the mean energy of the middle 80% of its filled states, over all its element's atoms, and its marks are the means around their 10% and 90% points. Its count includes its share of the bonds, so a formally empty shell has one too.", "What a shell has below the lowest energy that is counted, as in the 2s bands of N, O and F, is left out, so its count can be short.", "Energies are from the valence-band top, and states are counted down to −12 eV. A shell may have gaps between its marks, so its centre is a mean and needn't be a level. Weight in a distant band can pull a mark far out, and the centre too.", "The shares of the highest filled and the lowest empty state are means over any states that are degenerate with them. Those within 0.3 eV can differ, since a flatter band nearby can outweigh that state.", "The rest of the states lies in shells that aren't named, such as most elements' outer s, or in no orbital, as between the atoms.", "The remaining notes are on the crystal's structure and ground state.", "In a crystal of molecules, the gap in r²SCAN+rVV10 was typically 35 to 45% narrower than by G₀W₀ in our tests."], "structure": {"cell": {"a": 13.525, "b": 5.362, "c": 7.751, "beta": 98.11}, "sites": [["C", "4e", 0.0134, 0.1179, 0.0415], ["C", "4e", 0.0917, 0.1602, 0.1665], ["C", "4e", 0.1648, 0.5269, 0.7408], ["C", "4e", 0.3105, 0.5854, 0.942], ["C", "4e", 0.3589, 0.0279, 0.6089], ["H", "4e", 0.0344, 0.7747, 0.5014], ["H", "4e", 0.1048, 0.1526, 0.7173], ["H", "4e", 0.2786, 0.7655, 0.9692], ["H", "4e", 0.3055, 0.0708, 0.6971], ["H", "4e", 0.3638, 0.6111, 0.8502], ["H", "4e", 0.4169, 0.5955, 0.172], ["O", "4e", 0.1679, 0.7463, 0.7013], ["O", "4e", 0.2323, 0.0782, 0.3642], ["Cl", "4e", 0.4212, 0.1833, 0.0708]], "relaxed_in": "r²SCAN+rVV10", "starting_structure": "a measured one from the Crystallography Open Database"}, "values": {"filled_shells": {"C 2p": {"electrons_per_atom": 2.7, "centre_eV": -4.72, "lower_mark_eV": -8.7, "upper_mark_eV": -1.2}, "H 1s": {"electrons_per_atom": 0.7, "centre_eV": -5.05, "lower_mark_eV": -9.3, "upper_mark_eV": -1.7}, "O 2p": {"electrons_per_atom": 4.5, "centre_eV": -3.36, "lower_mark_eV": -7.5, "upper_mark_eV": -0.4}, "Cl 3p": {"electrons_per_atom": 5.2, "centre_eV": -1.93, "lower_mark_eV": -5.0, "upper_mark_eV": -0.8}}, "shares_within_0.3_eV_of_the_valence_band_top_percent": {"C 2p": 50, "O 2p": 44, "H 1s": 3, "Cl 3p": 1, "the rest": 2}, "shares_within_0.3_eV_of_the_conduction_band_bottom_percent": {"C 2p": 77, "O 2p": 19, "H 1s": 1, "the rest": 2}, "shares_of_the_highest_filled_state_percent": {"C 2p": 81, "O 2p": 17, "the rest": 1}, "shares_of_the_lowest_empty_state_percent": {"C 2p": 78, "O 2p": 19, "H 1s": 1, "the rest": 2}}, "ground_state": {"method": "r²SCAN+rVV10", "program": "our DFT code", "energy_above_hull_meV_per_atom": 247, "magnetic_order": "none"}, "notes_on_the_results": {"notes": ["The remaining notes are on the crystal's structure and ground state.", "Its volume ends 7% smaller than in the measured structure from which it began. The calculation leaves out thermal and zero-point expansion."]}, "run_times": {"this_property": ["Our DFT code, r²SCAN+rVV10 single point with density of states (56 atoms, 60 k-points, 440-point k-mesh for the density of states): 2.6 min on 16 vCPUs (Intel Xeon)."]}}